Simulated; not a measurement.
{"material": "amorphous Er₀.₆Ga₀.₄O₁.₅ on GaN", "family": "amorphous insulators on GaN and silicon carbide", "design": {"channel": "GaN", "host": "Er", "guest": "Ga", "share": 0.4, "nitrogen": 0}, "what": "one periodic stack of amorphous Er₀.₆Ga₀.₄O₁.₅ and GaN(0001), with two interfaces", "formula": "Er28Ga138H18N120O78", "method": "Quenched from the melt with the learned potential PET-MAD, and partly relaxed in r²SCAN (our DFT code) with the channel's inner planes held. The barriers use this stack's line-up, HSE06 edges for the channel, and dielectric-dependent PBE0 edges for the vibrating glass. The channel is two mirrored halves, whose backs are capped with hydrogen and face each other across a gap.", "check_against_measurements": {"summary": "Barriers for holes were compared with 18 photoemission values from three groups, mostly of simple oxides on GaN. A change of insulator within one group's values was 0.63 eV off, against 1.03 eV for predicting no change, but among the metal oxides alone it was hardly better than predicting no change. Barriers for electrons failed the same check (1.6 eV off, no better than no change), and oxynitrides, the interface's own dipole and the other properties are unchecked.", "properties": {"barrier for holes": {"bar": "missed, with an error in a change of 0.63 eV, where 0.5 was allowed and predicting no change gives 1.03", "least_change_taken_as_resolved": "0.65 eV"}}, "failed": {"barrier for electrons": "an error in a change of 1.63 eV, against a bar of 0.50 and 1.60 for predicting no change"}}, "known_limit": "Against 12 measured cases on GaN and SiC, ten of this method's conduction edges were within about 0.8 eV, as often high as low. MgO's was about 3 eV too low, and that of an oxide of Al and Ti 1.5 eV too high. So a change in the barrier for electrons between insulators was no better than predicting none. Where our DFT code holds a lanthanide's 4f shell in the core, it uses pslibrary's PAW files with an added f projector. That projector was set by agreement with VASP, so a repeat in VASP isn't wholly independent.", "caveats": ["The learned potential treated Er as Y. DFT has Er with its 4f shell in the core, so the edges leave out any 4f levels.", "By our own rule, a cell is partly crystallised if its cations' strongest Bragg peak is over half a perfect crystal's. Glassy ones have 0.15 to 0.4 of it, and some lie between.", "The hybrid's gaps of these glasses can miss those of real films by about 2 eV either way. Silica's is 9.9 eV against a measured 8.9 (Afanas'ev and Stesmans, 2000), and MgO's barriers on GaN are 2.3 eV for holes and 0.1 for electrons, against a measured 1.2 and 2.8 (Supardan and colleagues, 2019)."], "quench_ps": 13.8, "partly_crystallised": false, "strongest_bragg_peak_of_the_cations": 0.187, "barriers_ev": {"electrons": 1.069, "holes": 1.203}, "r2scan_gap_at_one_k_point_ev": 2.374, "largest_force_left_ev_angstrom": 0.112, "structure_from_learned_potential": {"lattice_angstrom": [[9.567, 5.524, 0.0], [-9.567, 5.524, 0.0], [0.0, 0.0, 47.114]], "sites_fractional": [["Ga", 0.0064, 0.5024, 0.5951], ["Ga", 0.1701, 0.8371, 0.5956], ["Ga", 0.0012, 0.9983, 0.5954], ["Ga", 0.1685, 0.3358, 0.5942], ["Ga", 0.3344, 0.6678, 0.5941], ["Ga", 0.3364, 0.17, 0.595], ["Ga", 0.4994, 0.5011, 0.5963], ["Ga", 0.6675, 0.8363, 0.5934], ["Ga", 0.5043, 0.005, 0.5967], ["Ga", 0.6684, 0.3365, 0.5953], ["Ga", 0.8391, 0.6707, 0.595], ["Ga", 0.842, 0.1722, 0.5985], ["N", 0.1686, 0.6694, 0.5813], ["N", 0.3385, 0.0047, 0.582], ["N", 0.1683, 0.1685, 0.5819], ["N", 0.335, 0.5009, 0.5813], ["N", 0.4997, 0.8371, 0.5816], ["N", 0.5025, 0.3372, 0.582], ["N", 0.6689, 0.6666, 0.5824], ["N", 0.8372, 0.0045, 0.5822], ["N", 0.673, 0.1703, 0.5833], ["N", 0.8371, 0.5027, 0.5822], ["N", 0.0025, 0.8341, 0.5814], ["N", 0.0029, 0.3347, 0.5818], ["Ga", 0.1666, 0.667, 0.5402], ["Ga", 0.3343, 0.0006, 0.5406], ["Ga", 0.1669, 0.1667, 0.5404], ["Ga", 0.3337, 0.4999, 0.5401], ["Ga", 0.4996, 0.8342, 0.5402], ["Ga", 0.5004, 0.334, 0.5405], ["Ga", 0.6669, 0.6661, 0.5406], ["Ga", 0.8345, 0.0016, 0.5407], ["Ga", 0.6679, 0.1669, 0.5412], ["Ga", 0.8339, 0.5003, 0.5406], ["Ga", 0.0004, 0.8334, 0.5402], ["Ga", 0.9997, 0.3329, 0.5404], ["N", 0.0, 0.5, 0.5268], ["N", 0.1667, 0.8333, 0.5268], ["N", 0.0, 0.0, 0.5268], ["N", 0.1667, 0.3333, 0.5268], ["N", 0.3333, 0.6667, 0.5268], ["N", 0.3333, 0.1667, 0.5268], ["N", 0.5, 0.5, 0.5268], ["N", 0.6667, 0.8333, 0.5268], ["N", 0.5, 0.0, 0.5268], ["N", 0.6667, 0.3333, 0.5268], ["N", 0.8333, 0.6667, 0.5268], ["N", 0.8333, 0.1667, 0.5268], ["Ga", 0.0, 0.5, 0.4853], ["Ga", 0.1667, 0.8333, 0.4853], ["Ga", 0.0, 0.0, 0.4853], ["Ga", 0.1667, 0.3333, 0.4853], ["Ga", 0.3333, 0.6667, 0.4853], ["Ga", 0.3333, 0.1667, 0.4853], ["Ga", 0.5, 0.5, 0.4853], ["Ga", 0.6667, 0.8333, 0.4853], ["Ga", 0.5, 0.0, 0.4853], ["Ga", 0.6667, 0.3333, 0.4853], ["Ga", 0.8333, 0.6667, 0.4853], ["Ga", 0.8333, 0.1667, 0.4853], ["N", 0.1667, 0.6667, 0.4717], ["N", 0.3333, 1.0, 0.4717], ["N", 0.1667, 0.1667, 0.4717], ["N", 0.3333, 0.5, 0.4717], ["N", 0.5, 0.8333, 0.4717], ["N", 0.5, 0.3333, 0.4717], ["N", 0.6667, 0.6667, 0.4717], ["N", 0.8333, 1.0, 0.4717], ["N", 0.6667, 0.1667, 0.4717], ["N", 0.8333, 0.5, 0.4717], ["N", 0.0, 0.8333, 0.4717], ["N", 1.0, 0.3333, 0.4717], ["Ga", 0.1667, 0.6667, 0.4302], ["Ga", 0.3333, 1.0, 0.4302], ["Ga", 0.1667, 0.1667, 0.4302], ["Ga", 0.3333, 0.5, 0.4302], ["Ga", 0.5, 0.8333, 0.4302], ["Ga", 0.5, 0.3333, 0.4302], ["Ga", 0.6667, 0.6667, 0.4302], ["Ga", 0.8333, 1.0, 0.4302], ["Ga", 0.6667, 0.1667, 0.4302], ["Ga", 0.8333, 0.5, 0.4302], ["Ga", 0.0, 0.8333, 0.4302], ["Ga", 1.0, 0.3333, 0.4302], ["N", 0.0, 0.5, 0.4166], ["N", 0.1667, 0.8333, 0.4166], ["N", 0.0, 0.0, 0.4166], ["N", 0.1667, 0.3333, 0.4166], ["N", 0.3333, 0.6667, 0.4166], ["N", 0.3333, 0.1667, 0.4166], ["N", 0.5, 0.5, 0.4166], ["N", 0.6667, 0.8333, 0.4166], ["N", 0.5, 0.0, 0.4166], ["N", 0.6667, 0.3333, 0.4166], ["N", 0.8333, 0.6667, 0.4166], ["N", 0.8333, 0.1667, 0.4166], ["Ga", 0.0, 0.5, 0.375], ["Ga", 0.1667, 0.8333, 0.375], ["Ga", 0.0, 0.0, 0.375], ["Ga", 0.1667, 0.3333, 0.375], ["Ga", 0.3333, 0.6667, 0.375], ["Ga", 0.3333, 0.1667, 0.375], ["Ga", 0.5, 0.5, 0.375], ["Ga", 0.6667, 0.8333, 0.375], ["Ga", 0.5, 0.0, 0.375], ["Ga", 0.6667, 0.3333, 0.375], ["Ga", 0.8333, 0.6667, 0.375], ["Ga", 0.8333, 0.1667, 0.375], ["N", 0.1667, 0.6667, 0.3614], ["N", 0.3333, 1.0, 0.3614], ["N", 0.1667, 0.1667, 0.3614], ["N", 0.3333, 0.5, 0.3614], ["N", 0.5, 0.8333, 0.3614], ["N", 0.5, 0.3333, 0.3614], ["N", 0.6667, 0.6667, 0.3614], ["N", 0.8333, 1.0, 0.3614], ["N", 0.6667, 0.1667, 0.3614], ["N", 0.8333, 0.5, 0.3614], ["N", 0.0, 0.8333, 0.3614], ["N", 1.0, 0.3333, 0.3614], ["H", 0.3333, 1.0, 0.3398], ["H", 0.1667, 0.1667, 0.3398], ["H", 0.3333, 0.5, 0.3398], ["H", 0.5, 0.8333, 0.3398], ["H", 0.6667, 0.6667, 0.3398], ["H", 0.6667, 0.1667, 0.3398], ["H", 0.8333, 0.5, 0.3398], ["H", 0.0, 0.8333, 0.3398], ["H", 1.0, 0.3333, 0.3398], ["Ga", 0.0026, 0.5027, 0.0017], ["Ga", 0.1644, 0.8311, 0.0009], ["Ga", 0.0066, 0.0074, 0.0004], ["Ga", 0.1687, 0.3353, 0.9984], ["Ga", 0.3347, 0.6704, 0.9992], ["Ga", 0.3285, 0.1636, 0.0003], ["Ga", 0.5031, 0.4993, 0.9983], ["Ga", 0.6648, 0.831, 0.9992], ["Ga", 0.4993, 0.0013, 0.0021], ["Ga", 0.665, 0.332, 0.0009], ["Ga", 0.8393, 0.6679, 0.9991], ["Ga", 0.8334, 0.1642, 0.0007], ["N", 0.1676, 0.6669, 0.0144], ["N", 0.3301, 0.9988, 0.0145], ["N", 0.1698, 0.1733, 0.0146], ["N", 0.338, 0.5026, 0.0122], ["N", 0.5023, 0.8344, 0.0139], ["N", 0.4983, 0.332, 0.0126], ["N", 0.6691, 0.6654, 0.0123], ["N", 0.8318, 0.9972, 0.0131], ["N", 0.6679, 0.1679, 0.0142], ["N", 0.8327, 0.4993, 0.0138], ["N", 0.001, 0.8364, 0.014], ["N", 0.0013, 0.3336, 0.0133], ["Ga", 0.1674, 0.6671, 0.0555], ["Ga", 0.3325, 0.9998, 0.0554], ["Ga", 0.1671, 0.1679, 0.0553], ["Ga", 0.334, 0.5001, 0.0541], ["Ga", 0.5004, 0.833, 0.0551], ["Ga", 0.4994, 0.3334, 0.0548], ["Ga", 0.6671, 0.6664, 0.0543], ["Ga", 0.8329, 0.9992, 0.0548], ["Ga", 0.6672, 0.167, 0.0554], ["Ga", 0.8334, 0.5003, 0.0552], ["Ga", 0.0002, 0.8338, 0.0551], ["Ga", 0.0008, 0.3332, 0.0549], ["N", 0.0, 0.5, 0.0687], ["N", 0.1667, 0.8333, 0.0687], ["N", 0.0, 0.0, 0.0687], ["N", 0.1667, 0.3333, 0.0687], ["N", 0.3333, 0.6667, 0.0687], ["N", 0.3333, 0.1667, 0.0687], ["N", 0.5, 0.5, 0.0687], ["N", 0.6667, 0.8333, 0.0687], ["N", 0.5, 0.0, 0.0687], ["N", 0.6667, 0.3333, 0.0687], ["N", 0.8333, 0.6667, 0.0687], ["N", 0.8333, 0.1667, 0.0687], ["Ga", 0.0, 0.5, 0.1103], ["Ga", 0.1667, 0.8333, 0.1103], ["Ga", 0.0, 0.0, 0.1103], ["Ga", 0.1667, 0.3333, 0.1103], ["Ga", 0.3333, 0.6667, 0.1103], ["Ga", 0.3333, 0.1667, 0.1103], ["Ga", 0.5, 0.5, 0.1103], ["Ga", 0.6667, 0.8333, 0.1103], ["Ga", 0.5, 0.0, 0.1103], ["Ga", 0.6667, 0.3333, 0.1103], ["Ga", 0.8333, 0.6667, 0.1103], ["Ga", 0.8333, 0.1667, 0.1103], ["N", 0.1667, 0.6667, 0.1238], ["N", 0.3333, 1.0, 0.1238], ["N", 0.1667, 0.1667, 0.1238], ["N", 0.3333, 0.5, 0.1238], ["N", 0.5, 0.8333, 0.1238], ["N", 0.5, 0.3333, 0.1238], ["N", 0.6667, 0.6667, 0.1238], ["N", 0.8333, 1.0, 0.1238], ["N", 0.6667, 0.1667, 0.1238], ["N", 0.8333, 0.5, 0.1238], ["N", 0.0, 0.8333, 0.1238], ["N", 1.0, 0.3333, 0.1238], ["Ga", 0.1667, 0.6667, 0.1654], ["Ga", 0.3333, 1.0, 0.1654], ["Ga", 0.1667, 0.1667, 0.1654], ["Ga", 0.3333, 0.5, 0.1654], ["Ga", 0.5, 0.8333, 0.1654], ["Ga", 0.5, 0.3333, 0.1654], ["Ga", 0.6667, 0.6667, 0.1654], ["Ga", 0.8333, 1.0, 0.1654], ["Ga", 0.6667, 0.1667, 0.1654], ["Ga", 0.8333, 0.5, 0.1654], ["Ga", 0.0, 0.8333, 0.1654], ["Ga", 1.0, 0.3333, 0.1654], ["N", 0.0, 0.5, 0.179], ["N", 0.1667, 0.8333, 0.179], ["N", 0.0, 0.0, 0.179], ["N", 0.1667, 0.3333, 0.179], ["N", 0.3333, 0.6667, 0.179], ["N", 0.3333, 0.1667, 0.179], ["N", 0.5, 0.5, 0.179], ["N", 0.6667, 0.8333, 0.179], ["N", 0.5, 0.0, 0.179], ["N", 0.6667, 0.3333, 0.179], ["N", 0.8333, 0.6667, 0.179], ["N", 0.8333, 0.1667, 0.179], ["Ga", 0.0, 0.5, 0.2205], ["Ga", 0.1667, 0.8333, 0.2205], ["Ga", 0.0, 0.0, 0.2205], ["Ga", 0.1667, 0.3333, 0.2205], ["Ga", 0.3333, 0.6667, 0.2205], ["Ga", 0.3333, 0.1667, 0.2205], ["Ga", 0.5, 0.5, 0.2205], ["Ga", 0.6667, 0.8333, 0.2205], ["Ga", 0.5, 0.0, 0.2205], ["Ga", 0.6667, 0.3333, 0.2205], ["Ga", 0.8333, 0.6667, 0.2205], ["Ga", 0.8333, 0.1667, 0.2205], ["N", 0.1667, 0.6667, 0.2341], ["N", 0.3333, 1.0, 0.2341], ["N", 0.1667, 0.1667, 0.2341], ["N", 0.3333, 0.5, 0.2341], ["N", 0.5, 0.8333, 0.2341], ["N", 0.5, 0.3333, 0.2341], ["N", 0.6667, 0.6667, 0.2341], ["N", 0.8333, 1.0, 0.2341], ["N", 0.6667, 0.1667, 0.2341], ["N", 0.8333, 0.5, 0.2341], ["N", 0.0, 0.8333, 0.2341], ["N", 1.0, 0.3333, 0.2341], ["H", 0.3333, 1.0, 0.2557], ["H", 0.1667, 0.1667, 0.2557], ["H", 0.3333, 0.5, 0.2557], ["H", 0.5, 0.8333, 0.2557], ["H", 0.6667, 0.6667, 0.2557], ["H", 0.6667, 0.1667, 0.2557], ["H", 0.8333, 0.5, 0.2557], ["H", 0.0, 0.8333, 0.2557], ["H", 1.0, 0.3333, 0.2557], ["O", 0.9989, 0.2587, 0.7159], ["O", 0.8196, 0.0211, 0.8327], ["O", 0.7949, 0.8901, 0.6879], ["Er", 0.8807, 0.4117, 0.8771], ["O", 0.2038, 0.6879, 0.8476], ["Er", 0.2269, 0.6431, 0.7228], ["O", 0.4323, 0.2748, 0.9133], ["O", 0.669, 0.3558, 0.6348], ["O", 0.3359, 0.6831, 0.961], ["O", 0.0682, 0.6038, 0.9068], ["Er", 0.0983, 0.8861, 0.6707], ["O", 0.7152, 0.1844, 0.686], ["O", 0.9015, 0.3131, 0.9154], ["O", 0.2244, 0.3853, 0.9004], ["O", 0.3232, 0.0068, 0.6838], ["Er", 0.7351, 0.9089, 0.8727], ["O", 0.8915, 0.8005, 0.7713], ["O", 0.1745, 0.3349, 0.6355], ["O", 0.5257, 0.0988, 0.7348], ["O", 0.2053, 0.2078, 0.7416], ["O", 0.1354, 0.1171, 0.6836], ["O", 0.4271, 0.7639, 0.7475], ["O", 0.6611, 0.8346, 0.6319], ["Er", 0.3143, 0.0813, 0.7276], ["O", 0.6556, 0.8182, 0.959], ["O", 0.4812, 0.2536, 0.8285], ["O", 0.5146, 0.0161, 0.6367], ["Ga", 0.5895, 0.3945, 0.9329], ["Er", 0.6781, 0.6882, 0.658], ["Ga", 0.3182, 0.9923, 0.948], ["Er", 0.4381, 0.1321, 0.8822], ["Ga", 0.3257, 0.5052, 0.6512], ["O", 0.0293, 0.9984, 0.6338], ["Ga", 0.1016, 0.2964, 0.7513], ["O", 0.5093, 0.8389, 0.6868], ["Er", 0.8854, 0.8677, 0.9367], ["O", 0.8467, 0.6659, 0.6363], ["O", 0.675, 0.3365, 0.9606], ["Er", 0.6053, 0.7832, 0.7201], ["Ga", 0.5909, 0.1634, 0.8303], ["O", 0.8593, 0.4713, 0.6835], ["Ga", 0.8397, 0.3506, 0.9486], ["O", 0.176, 0.3484, 0.9594], ["O", 0.954, 0.064, 0.9094], ["Ga", 0.7158, 0.6231, 0.7689], ["Er", 0.1899, 0.5166, 0.9308], ["Er", 0.1909, 0.2096, 0.9287], ["Er", 0.8576, 0.3651, 0.783], ["Er", 0.7077, 0.4151, 0.7165], ["O", 0.0816, 0.1044, 0.8152], ["Er", 0.3944, 0.5369, 0.8722], ["O", 0.738, 0.4786, 0.7847], ["O", 0.7979, 0.6252, 0.7307], ["O", 0.314, 0.9889, 0.7775], ["Er", 0.8966, 0.8756, 0.8156], ["O", 0.3096, 0.1426, 0.9612], ["O", 0.702, 0.7283, 0.9084], ["Er", 0.9702, 0.0457, 0.7153], ["O", 0.857, 0.8034, 0.8611], ["O", 0.0715, 0.912, 0.7195], ["O", 0.5764, 0.5231, 0.867], ["Er", 0.0818, 0.802, 0.8689], ["O", 0.8505, 0.5674, 0.8548], ["O", 0.0217, 0.04, 0.9626], ["Er", 0.9628, 0.3407, 0.6722], ["O", 0.0847, 0.8518, 0.8214], ["O", 0.096, 0.6941, 0.7503], ["O", 0.3189, 0.6476, 0.6329], ["Er", 0.1721, 0.7611, 0.7934], ["Er", 0.6492, 0.4802, 0.8276], ["Er", 0.2597, 0.0795, 0.8196], ["O", 0.5411, 0.5755, 0.7514], ["O", 0.6455, 0.6582, 0.8044], ["Er", 0.4961, 0.1844, 0.6627], ["O", 0.9985, 0.5095, 0.9614], ["Ga", 0.143, 0.508, 0.8292], ["O", 0.9883, 0.4819, 0.634], ["O", 0.0636, 0.5354, 0.798], ["O", 0.2482, 0.4788, 0.751], ["Ga", 0.7091, 0.1432, 0.7242], ["O", 0.678, 0.0051, 0.9082], ["O", 0.3922, 0.7874, 0.8018], ["O", 0.0063, 0.8069, 0.9114], ["O", 0.2554, 0.4899, 0.6876], ["O", 0.4395, 0.9943, 0.8425], ["O", 0.3372, 0.1884, 0.6344], ["Ga", 0.8417, 0.5018, 0.6463], ["O", 0.731, 0.0015, 0.7387], ["Ga", 0.7563, 0.6255, 0.8833], ["O", 0.1659, 0.8264, 0.961], ["Ga", 0.9729, 0.1858, 0.8198], ["O", 0.3072, 0.5048, 0.8267], ["Er", 0.3804, 0.4248, 0.7172], ["O", 0.6726, 0.1612, 0.7977], ["O", 0.4248, 0.6505, 0.9142], ["Er", 0.4866, 0.8674, 0.9314], ["Ga", 0.017, 0.6823, 0.9374], ["O", 0.3616, 0.9559, 0.9122], ["O", 0.4766, 0.2934, 0.7047], ["O", 0.8639, 0.178, 0.6379], ["O", 0.5329, 0.4999, 0.9571], ["Er", 0.5108, 0.9768, 0.7713], ["Er", 0.3372, 0.8183, 0.6601], ["O", 0.4797, 0.0038, 0.9638], ["Ga", 0.9762, 0.7562, 0.741], ["O", 0.9913, 0.34, 0.8423], ["Er", 0.6912, 0.998, 0.6609], ["O", 0.8052, 0.3219, 0.7398], ["O", 0.1616, 0.7235, 0.6888], ["Ga", 0.1675, 0.1688, 0.6469], ["O", 0.8234, 0.1797, 0.9617], ["O", 0.9828, 0.2507, 0.782], ["O", 0.7479, 0.4864, 0.91], ["O", 0.8701, 0.6824, 0.9605], ["O", 0.5538, 0.5922, 0.6941], ["O", 0.4864, 0.5153, 0.6358], ["Er", 0.4188, 0.6116, 0.7846], ["O", 0.2296, 0.0326, 0.8657], ["Ga", 0.5634, 0.6537, 0.9365], ["Ga", 0.3982, 0.8112, 0.8409], ["Ga", 0.8461, 0.1289, 0.9242], ["O", 0.1844, 0.8417, 0.6337], ["O", 0.6734, 0.2452, 0.864], ["O", 0.5133, 0.7726, 0.8608]]}, "structure_after_r2scan": {"lattice_angstrom": [[9.567, 5.524, 0.0], [-9.567, 5.524, 0.0], [0.0, 0.0, 47.114]], "sites_fractional": [["Ga", 0.0033, 0.4982, 0.5958], ["Ga", 0.1676, 0.833, 0.5961], ["Ga", 0.0008, 0.9962, 0.5957], ["Ga", 0.1677, 0.3332, 0.5949], ["Ga", 0.3318, 0.6647, 0.5944], ["Ga", 0.3349, 0.1678, 0.5951], ["Ga", 0.4985, 0.5, 0.5966], ["Ga", 0.6661, 0.8341, 0.5937], ["Ga", 0.5016, 0.0005, 0.5972], ["Ga", 0.6645, 0.3321, 0.5948], ["Ga", 0.8362, 0.6691, 0.5944], ["Ga", 0.8389, 0.1682, 0.5991], ["N", 0.1656, 0.6653, 0.5816], ["N", 0.3362, 0.0014, 0.5824], ["N", 0.1671, 0.1665, 0.582], ["N", 0.3335, 0.4986, 0.5816], ["N", 0.4978, 0.8339, 0.5818], ["N", 0.5001, 0.3357, 0.5818], ["N", 0.6669, 0.665, 0.5821], ["N", 0.8364, 0.0024, 0.5825], ["N", 0.6704, 0.1663, 0.5834], ["N", 0.8347, 0.5, 0.5824], ["N", 0.0015, 0.832, 0.5814], ["N", 0.0012, 0.3314, 0.5825], ["Ga", 0.1661, 0.6665, 0.5405], ["Ga", 0.334, 0.0001, 0.5409], ["Ga", 0.1667, 0.1667, 0.5405], ["Ga", 0.3335, 0.4997, 0.5403], ["Ga", 0.4993, 0.8339, 0.5404], ["Ga", 0.4999, 0.334, 0.5405], ["Ga", 0.6664, 0.6659, 0.5405], ["Ga", 0.8345, 0.0015, 0.541], ["Ga", 0.6675, 0.166, 0.5413], ["Ga", 0.8338, 0.5001, 0.5406], ["Ga", 0.0005, 0.8334, 0.5403], ["Ga", 0.9996, 0.3326, 0.5409], ["N", 0.0, 0.5, 0.5268], ["N", 0.1667, 0.8333, 0.5268], ["N", 0.0, 0.0, 0.5268], ["N", 0.1667, 0.3333, 0.5268], ["N", 0.3333, 0.6667, 0.5268], ["N", 0.3333, 0.1667, 0.5268], ["N", 0.5, 0.5, 0.5268], ["N", 0.6667, 0.8333, 0.5268], ["N", 0.5, 0.0, 0.5268], ["N", 0.6667, 0.3333, 0.5268], ["N", 0.8333, 0.6667, 0.5268], ["N", 0.8333, 0.1667, 0.5268], ["Ga", 0.0, 0.5, 0.4853], ["Ga", 0.1667, 0.8333, 0.4853], ["Ga", 0.0, 0.0, 0.4853], ["Ga", 0.1667, 0.3333, 0.4853], ["Ga", 0.3333, 0.6667, 0.4853], ["Ga", 0.3333, 0.1667, 0.4853], ["Ga", 0.5, 0.5, 0.4853], ["Ga", 0.6667, 0.8333, 0.4853], ["Ga", 0.5, 0.0, 0.4853], ["Ga", 0.6667, 0.3333, 0.4853], ["Ga", 0.8333, 0.6667, 0.4853], ["Ga", 0.8333, 0.1667, 0.4853], ["N", 0.1667, 0.6667, 0.4717], ["N", 0.3333, 1.0, 0.4717], ["N", 0.1667, 0.1667, 0.4717], ["N", 0.3333, 0.5, 0.4717], ["N", 0.5, 0.8333, 0.4717], ["N", 0.5, 0.3333, 0.4717], ["N", 0.6667, 0.6667, 0.4717], ["N", 0.8333, 1.0, 0.4717], ["N", 0.6667, 0.1667, 0.4717], ["N", 0.8333, 0.5, 0.4717], ["N", 0.0, 0.8333, 0.4717], ["N", 1.0, 0.3333, 0.4717], ["Ga", 0.1667, 0.6667, 0.4302], ["Ga", 0.3333, 1.0, 0.4302], ["Ga", 0.1667, 0.1667, 0.4302], ["Ga", 0.3333, 0.5, 0.4302], ["Ga", 0.5, 0.8333, 0.4302], ["Ga", 0.5, 0.3333, 0.4302], ["Ga", 0.6667, 0.6667, 0.4302], ["Ga", 0.8333, 1.0, 0.4302], ["Ga", 0.6667, 0.1667, 0.4302], ["Ga", 0.8333, 0.5, 0.4302], ["Ga", 0.0, 0.8333, 0.4302], ["Ga", 1.0, 0.3333, 0.4302], ["N", 0.0, 0.5, 0.4166], ["N", 0.1667, 0.8333, 0.4166], ["N", 0.0, 0.0, 0.4166], ["N", 0.1667, 0.3333, 0.4166], ["N", 0.3333, 0.6667, 0.4166], ["N", 0.3333, 0.1667, 0.4166], ["N", 0.5, 0.5, 0.4166], ["N", 0.6667, 0.8333, 0.4166], ["N", 0.5, 0.0, 0.4166], ["N", 0.6667, 0.3333, 0.4166], ["N", 0.8333, 0.6667, 0.4166], ["N", 0.8333, 0.1667, 0.4166], ["Ga", 0.0, 0.5, 0.375], ["Ga", 0.1667, 0.8333, 0.375], ["Ga", 0.0, 0.0, 0.375], ["Ga", 0.1667, 0.3333, 0.375], ["Ga", 0.3333, 0.6667, 0.375], ["Ga", 0.3333, 0.1667, 0.375], ["Ga", 0.5, 0.5, 0.375], ["Ga", 0.6667, 0.8333, 0.375], ["Ga", 0.5, 0.0, 0.375], ["Ga", 0.6667, 0.3333, 0.375], ["Ga", 0.8333, 0.6667, 0.375], ["Ga", 0.8333, 0.1667, 0.375], ["N", 0.1667, 0.6667, 0.3614], ["N", 0.3333, 1.0, 0.3614], ["N", 0.1667, 0.1667, 0.3614], ["N", 0.3333, 0.5, 0.3614], ["N", 0.5, 0.8333, 0.3614], ["N", 0.5, 0.3333, 0.3614], ["N", 0.6667, 0.6667, 0.3614], ["N", 0.8333, 1.0, 0.3614], ["N", 0.6667, 0.1667, 0.3614], ["N", 0.8333, 0.5, 0.3614], ["N", 0.0, 0.8333, 0.3614], ["N", 1.0, 0.3333, 0.3614], ["H", 0.3333, 1.0, 0.3398], ["H", 0.1667, 0.1667, 0.3398], ["H", 0.3333, 0.5, 0.3398], ["H", 0.5, 0.8333, 0.3398], ["H", 0.6667, 0.6667, 0.3398], ["H", 0.6667, 0.1667, 0.3398], ["H", 0.8333, 0.5, 0.3398], ["H", 0.0, 0.8333, 0.3398], ["H", 1.0, 0.3333, 0.3398], ["Ga", 0.9997, 0.5006, 0.0009], ["Ga", 0.163, 0.8302, 0.0], ["Ga", 0.0053, 0.0059, 0.0], ["Ga", 0.1669, 0.3351, 0.9984], ["Ga", 0.3335, 0.6698, 0.9991], ["Ga", 0.3268, 0.1632, 0.0002], ["Ga", 0.5015, 0.4988, 0.9982], ["Ga", 0.6633, 0.8306, 0.9989], ["Ga", 0.4981, 0.0004, 0.0018], ["Ga", 0.6627, 0.3311, 0.0007], ["Ga", 0.8381, 0.6679, 0.9988], ["Ga", 0.8321, 0.1642, 0.0001], ["N", 0.1654, 0.6657, 0.0138], ["N", 0.3289, 0.998, 0.0142], ["N", 0.168, 0.1726, 0.0144], ["N", 0.3367, 0.5022, 0.0122], ["N", 0.5009, 0.8339, 0.0138], ["N", 0.4967, 0.3317, 0.0126], ["N", 0.6678, 0.6651, 0.0121], ["N", 0.8309, 0.9973, 0.0127], ["N", 0.6666, 0.1674, 0.014], ["N", 0.831, 0.4987, 0.0134], ["N", 0.0005, 0.8356, 0.0138], ["N", 0.9995, 0.333, 0.0132], ["Ga", 0.1669, 0.6669, 0.0551], ["Ga", 0.3321, 0.9996, 0.0552], ["Ga", 0.1668, 0.1678, 0.0552], ["Ga", 0.3338, 0.5001, 0.0541], ["Ga", 0.5003, 0.833, 0.055], ["Ga", 0.4992, 0.3334, 0.0547], ["Ga", 0.667, 0.6665, 0.0542], ["Ga", 0.8328, 0.9993, 0.0546], ["Ga", 0.667, 0.1669, 0.0553], ["Ga", 0.8332, 0.5004, 0.055], ["Ga", 0.0002, 0.8338, 0.0549], ["Ga", 0.0005, 0.3332, 0.0548], ["N", 0.0, 0.5, 0.0687], ["N", 0.1667, 0.8333, 0.0687], ["N", 0.0, 0.0, 0.0687], ["N", 0.1667, 0.3333, 0.0687], ["N", 0.3333, 0.6667, 0.0687], ["N", 0.3333, 0.1667, 0.0687], ["N", 0.5, 0.5, 0.0687], ["N", 0.6667, 0.8333, 0.0687], ["N", 0.5, 0.0, 0.0687], ["N", 0.6667, 0.3333, 0.0687], ["N", 0.8333, 0.6667, 0.0687], ["N", 0.8333, 0.1667, 0.0687], ["Ga", 0.0, 0.5, 0.1103], ["Ga", 0.1667, 0.8333, 0.1103], ["Ga", 0.0, 0.0, 0.1103], ["Ga", 0.1667, 0.3333, 0.1103], ["Ga", 0.3333, 0.6667, 0.1103], ["Ga", 0.3333, 0.1667, 0.1103], ["Ga", 0.5, 0.5, 0.1103], ["Ga", 0.6667, 0.8333, 0.1103], ["Ga", 0.5, 0.0, 0.1103], ["Ga", 0.6667, 0.3333, 0.1103], ["Ga", 0.8333, 0.6667, 0.1103], ["Ga", 0.8333, 0.1667, 0.1103], ["N", 0.1667, 0.6667, 0.1238], ["N", 0.3333, 1.0, 0.1238], ["N", 0.1667, 0.1667, 0.1238], ["N", 0.3333, 0.5, 0.1238], ["N", 0.5, 0.8333, 0.1238], ["N", 0.5, 0.3333, 0.1238], ["N", 0.6667, 0.6667, 0.1238], ["N", 0.8333, 1.0, 0.1238], ["N", 0.6667, 0.1667, 0.1238], ["N", 0.8333, 0.5, 0.1238], ["N", 0.0, 0.8333, 0.1238], ["N", 1.0, 0.3333, 0.1238], ["Ga", 0.1667, 0.6667, 0.1654], ["Ga", 0.3333, 1.0, 0.1654], ["Ga", 0.1667, 0.1667, 0.1654], ["Ga", 0.3333, 0.5, 0.1654], ["Ga", 0.5, 0.8333, 0.1654], ["Ga", 0.5, 0.3333, 0.1654], ["Ga", 0.6667, 0.6667, 0.1654], ["Ga", 0.8333, 1.0, 0.1654], ["Ga", 0.6667, 0.1667, 0.1654], ["Ga", 0.8333, 0.5, 0.1654], ["Ga", 0.0, 0.8333, 0.1654], ["Ga", 1.0, 0.3333, 0.1654], ["N", 0.0, 0.5, 0.179], ["N", 0.1667, 0.8333, 0.179], ["N", 0.0, 0.0, 0.179], ["N", 0.1667, 0.3333, 0.179], ["N", 0.3333, 0.6667, 0.179], ["N", 0.3333, 0.1667, 0.179], ["N", 0.5, 0.5, 0.179], ["N", 0.6667, 0.8333, 0.179], ["N", 0.5, 0.0, 0.179], ["N", 0.6667, 0.3333, 0.179], ["N", 0.8333, 0.6667, 0.179], ["N", 0.8333, 0.1667, 0.179], ["Ga", 0.0, 0.5, 0.2205], ["Ga", 0.1667, 0.8333, 0.2205], ["Ga", 0.0, 0.0, 0.2205], ["Ga", 0.1667, 0.3333, 0.2205], ["Ga", 0.3333, 0.6667, 0.2205], ["Ga", 0.3333, 0.1667, 0.2205], ["Ga", 0.5, 0.5, 0.2205], ["Ga", 0.6667, 0.8333, 0.2205], ["Ga", 0.5, 0.0, 0.2205], ["Ga", 0.6667, 0.3333, 0.2205], ["Ga", 0.8333, 0.6667, 0.2205], ["Ga", 0.8333, 0.1667, 0.2205], ["N", 0.1667, 0.6667, 0.2341], ["N", 0.3333, 1.0, 0.2341], ["N", 0.1667, 0.1667, 0.2341], ["N", 0.3333, 0.5, 0.2341], ["N", 0.5, 0.8333, 0.2341], ["N", 0.5, 0.3333, 0.2341], ["N", 0.6667, 0.6667, 0.2341], ["N", 0.8333, 1.0, 0.2341], ["N", 0.6667, 0.1667, 0.2341], ["N", 0.8333, 0.5, 0.2341], ["N", 0.0, 0.8333, 0.2341], ["N", 1.0, 0.3333, 0.2341], ["H", 0.3333, 1.0, 0.2557], ["H", 0.1667, 0.1667, 0.2557], ["H", 0.3333, 0.5, 0.2557], ["H", 0.5, 0.8333, 0.2557], ["H", 0.6667, 0.6667, 0.2557], ["H", 0.6667, 0.1667, 0.2557], ["H", 0.8333, 0.5, 0.2557], ["H", 0.0, 0.8333, 0.2557], ["H", 1.0, 0.3333, 0.2557], ["O", 0.9956, 0.2635, 0.7132], ["O", 0.802, 0.014, 0.8324], ["O", 0.793, 0.8837, 0.6866], ["Er", 0.8808, 0.4135, 0.8758], ["O", 0.1885, 0.6864, 0.8454], ["Er", 0.2375, 0.6529, 0.725], ["O", 0.419, 0.2671, 0.9123], ["O", 0.6595, 0.346, 0.6342], ["O", 0.3361, 0.681, 0.9607], ["O", 0.0632, 0.5949, 0.9073], ["Er", 0.0921, 0.878, 0.6705], ["O", 0.6925, 0.1726, 0.6842], ["O", 0.8649, 0.2967, 0.9128], ["O", 0.2173, 0.383, 0.9011], ["O", 0.3136, 0.9984, 0.6815], ["Er", 0.7157, 0.8951, 0.8717], ["O", 0.8788, 0.8001, 0.7724], ["O", 0.1794, 0.3319, 0.636], ["O", 0.4857, 0.0603, 0.7333], ["O", 0.1974, 0.21, 0.7394], ["O", 0.1342, 0.1045, 0.6839], ["O", 0.4387, 0.7638, 0.7486], ["O", 0.6614, 0.8334, 0.632], ["Er", 0.2971, 0.0795, 0.7229], ["O", 0.6525, 0.8173, 0.9587], ["O", 0.4568, 0.239, 0.829], ["O", 0.5077, 0.0048, 0.6373], ["Ga", 0.5755, 0.3859, 0.9326], ["Er", 0.6771, 0.6866, 0.6585], ["Ga", 0.3191, 0.9957, 0.9477], ["Er", 0.4217, 0.1262, 0.8805], ["Ga", 0.3251, 0.5036, 0.6516], ["O", 0.0327, 0.9952, 0.6339], ["Ga", 0.0948, 0.2992, 0.7498], ["O", 0.5051, 0.8198, 0.6864], ["Er", 0.8797, 0.8665, 0.936], ["O", 0.8372, 0.6632, 0.6356], ["O", 0.6648, 0.3314, 0.9604], ["Er", 0.6079, 0.7801, 0.7202], ["Ga", 0.5774, 0.1589, 0.8283], ["O", 0.8385, 0.4682, 0.6824], ["Ga", 0.8297, 0.349, 0.9472], ["O", 0.1708, 0.3475, 0.9594], ["O", 0.9539, 0.0673, 0.9108], ["Ga", 0.7108, 0.6113, 0.7724], ["Er", 0.1908, 0.5167, 0.9312], ["Er", 0.181, 0.2068, 0.9295], ["Er", 0.8355, 0.3541, 0.7798], ["Er", 0.6883, 0.4335, 0.7133], ["O", 0.0613, 0.0959, 0.8139], ["Er", 0.3835, 0.5296, 0.8721], ["O", 0.7311, 0.4693, 0.7903], ["O", 0.8089, 0.6064, 0.7378], ["O", 0.3032, 0.9805, 0.784], ["Er", 0.8816, 0.8703, 0.8162], ["O", 0.3091, 0.145, 0.961], ["O", 0.6955, 0.7282, 0.9086], ["Er", 0.9628, 0.0463, 0.7136], ["O", 0.8453, 0.8035, 0.8609], ["O", 0.057, 0.9064, 0.7191], ["O", 0.5667, 0.5198, 0.868], ["Er", 0.0607, 0.7927, 0.8675], ["O", 0.8517, 0.5753, 0.8575], ["O", 0.0219, 0.0331, 0.9621], ["Er", 0.9221, 0.3251, 0.6733], ["O", 0.0649, 0.8455, 0.8216], ["O", 0.1165, 0.7171, 0.7516], ["O", 0.3131, 0.6435, 0.6332], ["Er", 0.1589, 0.7532, 0.7967], ["Er", 0.6414, 0.459, 0.832], ["Er", 0.2383, 0.0724, 0.8195], ["O", 0.5384, 0.5667, 0.7522], ["O", 0.6309, 0.6431, 0.8062], ["Er", 0.4934, 0.1748, 0.6624], ["O", 0.9921, 0.504, 0.9606], ["Ga", 0.1291, 0.5, 0.8271], ["O", 0.9741, 0.4712, 0.6346], ["O", 0.0411, 0.5259, 0.797], ["O", 0.2456, 0.4807, 0.7512], ["Ga", 0.6736, 0.1304, 0.7231], ["O", 0.6696, 0.9902, 0.9078], ["O", 0.3794, 0.7783, 0.802], ["O", 0.991, 0.7962, 0.9102], ["O", 0.2925, 0.5088, 0.6896], ["O", 0.4536, 0.993, 0.8462], ["O", 0.339, 0.1847, 0.6344], ["Ga", 0.8295, 0.498, 0.6449], ["O", 0.7334, 0.0047, 0.7315], ["Ga", 0.7485, 0.6232, 0.8848], ["O", 0.1654, 0.8265, 0.96], ["Ga", 0.9541, 0.1786, 0.8184], ["O", 0.2966, 0.5033, 0.8262], ["Er", 0.3832, 0.426, 0.719], ["O", 0.653, 0.1524, 0.7948], ["O", 0.4173, 0.6473, 0.9135], ["Er", 0.4783, 0.8638, 0.931], ["Ga", 0.0129, 0.6804, 0.9369], ["O", 0.3647, 0.9621, 0.9119], ["O", 0.4596, 0.2803, 0.7039], ["O", 0.8514, 0.1686, 0.6387], ["O", 0.5247, 0.4968, 0.9567], ["Er", 0.4824, 0.966, 0.7727], ["Er", 0.3299, 0.8095, 0.6609], ["O", 0.4769, 0.9987, 0.9635], ["Ga", 0.9784, 0.7608, 0.7441], ["O", 0.9813, 0.3342, 0.8418], ["Er", 0.6827, 0.9859, 0.6616], ["O", 0.7594, 0.3105, 0.7375], ["O", 0.1627, 0.719, 0.6902], ["Ga", 0.1703, 0.1651, 0.6477], ["O", 0.8222, 0.1816, 0.9611], ["O", 0.9685, 0.2476, 0.7799], ["O", 0.7354, 0.4796, 0.9104], ["O", 0.8693, 0.6859, 0.9603], ["O", 0.5906, 0.5779, 0.6971], ["O", 0.4892, 0.5201, 0.6361], ["Er", 0.4201, 0.6101, 0.7859], ["O", 0.2186, 0.0203, 0.8645], ["Ga", 0.5564, 0.6525, 0.9365], ["Ga", 0.3875, 0.8048, 0.8413], ["Ga", 0.8349, 0.1229, 0.9237], ["O", 0.1752, 0.8268, 0.6342], ["O", 0.6763, 0.2801, 0.8572], ["O", 0.499, 0.7574, 0.8602]]}, "definitions": "The barrier for holes is the channel's valence edge less the insulator's, and that for electrons is the insulator's conduction edge less the channel's. By our own rule, the glass's valence edge passes over one filled level for every 20 anions, which in oxides usually puts it 0.2 to 0.7 eV under the highest, and with nitrogen can put it further. Its conduction edge passes over up to as many empty levels that are spread over fewer than ten atoms.", "run_times": ["r²SCAN and HSE06 on the channel's crystal in our DFT code (4 atoms): 11 s on 16 vCPUs (Intel Xeon).", "melt, quench and vibrations of the glass with PET-MAD, 6 runs (105 atoms): 1,356 to 2,950 s each on 4 vCPUs (AMD EPYC, Intel Xeon).", "r²SCAN relaxation of the glass in our DFT code, 6 runs (105 atoms): 217 to 968 s each on 16 vCPUs (AMD EPYC).", "levels of the glass in our DFT code, once with HSE06 and twice with dielectric-dependent PBE0, 6 runs (105 atoms): 283 to 918 s each on 16 vCPUs (AMD EPYC, Intel Xeon).", "melt and quench of the insulator on the channel with PET-MAD, 10 runs (292 atoms): 757 to 2,540 s each on 16 vCPUs (AMD EPYC, Intel Xeon).", "r²SCAN relaxation of the stack in our DFT code, 10 runs (382 atoms): 482 to 837 s each on 16 vCPUs (AMD EPYC, Intel Xeon)."]}